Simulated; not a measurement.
{"formula": "NpS2", "space_group": "Fm-3m", "property": "magnetic ground state among collinear orders", "method": {"name": "r²SCAN", "program": "dft", "known_error": "On compounds of Ce, Yb and the actinides in our tests, it told rightly whether a magnet has a net moment or is an antiferromagnet in 29 of 41, and gave moments to 30 of 43 that have no magnetic order."}, "notes": ["The moments are spins alone, and a site's is that within a sphere whose radius is about 0.4 of its atom's shortest bond.", "The values with spin–orbit coupling rest on a further run, with no atom moved and the spins started along c. All the others leave it out. A small change in an actinide's spin doesn't show that the coupling matters little.", "A partly filled 5f shell has several states in r²SCAN, and a calculation can end in one that is up to 0.1 eV per atom above the lowest, with another gap and another ranking of the magnetic orders.", "The moments on neptunium are the spins alone, without the orbital moment, which opposes the spin and is usually as large or larger. The real moments on neptunium, and their order, may be quite different, or they may vanish.", "r²SCAN puts the filled 5f levels of neptunium too high and the empty ones too low, so the real gap may be much wider than r²SCAN's.", "With spin–orbit coupling a gap in r²SCAN is usually too narrow, so it needn't be nearer the real one than the gap without."], "caution": "Some of these results are doubtful; see the notes after them.", "values": {"magnetic_order": "ferromagnetic", "kind_of_order_is_decided_in_this_method": true, "net_moment_μB_per_formula_unit": 3.0, "magnetisation_T": 0.51, "site_moments_μB": {"Np": 2.96, "S": -0.08}, "with_spin_orbit": {"sizes_of_spin_moments_μB": {"Np": 2.81}, "net_spin_moment_μB_per_formula_unit": 2.87}, "without_it_on_the_same_k_points": {"sizes_of_spin_moments_μB": {"Np": 2.96}, "net_spin_moment_μB_per_formula_unit": 3.0}, "list_of_orders": [{"order": "parallel spins", "energy_meV_per_magnetic_atom": 0}, {"order": "spins opposed in 1/4 of the Np–Np pairs at 4.59 Å and half at 6.49 Å", "energy_meV_per_magnetic_atom": 5.1}, {"order": "spins opposed in half of the Np–Np pairs at 4.59 Å and all at 6.49 Å", "energy_meV_per_magnetic_atom": 9.7}, {"order": "spins opposed in 2/3 of the Np–Np pairs at 4.59 Å and 1/3 at 6.49 Å", "energy_meV_per_magnetic_atom": 17.6}]}, "structure": {"cell": {"a": 6.493}, "sites": [["Np", "4a", 0, 0, 0], ["S", "8c", 0.25, 0.25, 0.25]], "relaxed_in": "r²SCAN", "starting_structure": "a calculated one, made by putting other elements into a structure from the Materials Project or the Crystallography Open Database and relaxing it with the learned potential PET-OMat"}, "ground_state": {"method": "r²SCAN", "program": "dft", "energy_above_hull_meV_per_atom": 21}, "notes_on_the_results": {"notes": ["By their coarse meshes of k-points, the list's energies can be several meV off.", "This is the lowest state found from six collinear starts. The list's distances and energies, per Np, are from rougher runs with fewer k-points, on the structure relaxed from parallel spins. With the full k-points, and relaxed only where that promised a gain, the best other state of short period (spins opposed in half of the pairs at 4.59 Å and all at 6.49 Å) lies 9.9 meV per Np higher. An order that turns over less often, as with two layers up and two down, or unevenly, as with one spin in four, lies closer to parallel spins, at +5.2 meV per Np with the full k-points, but isn't counted as the best other state. The list leaves out further states, from +19.0 up."]}}